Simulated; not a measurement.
{"formula": "ZnAlON", "space_group": "Pmc2_1", "property": "effective masses", "method": {"name": "r²SCAN without spin–orbit coupling or phonons, as the bare bands' conductivity masses, averaged over each edge's carriers at 300 K", "program": "The DFT code and BoltzTraP2 26.3.1", "known_error": "In our tests against HSE06 with spin–orbit coupling, r²SCAN's mean masses were 8% off for the electrons of 12 semiconductors and 13% off for the holes of nine, which were mostly too light."}, "notes": ["A carrier's mass is the harmonic mean over directions.", "The distance to the next band is the least at one k-point, among the states within 0.1 eV of the edge.", "Coordinates of k are in the reciprocal axes of the conventional cell.", "The remaining notes are on the crystal's structure and ground state.", "The gap of an oxide of Zn, Cd, In or tetravalent Sn in r²SCAN is often half the real one."], "structure": {"cell": {"a": 3.146, "b": 5.514, "c": 5.085}, "sites": [["Zn", "2a", 0, 0.1505, 0], ["Al", "2b", 0.5, 0.3352, 0.4871], ["O", "2b", 0.5, 0.3609, 0.8455], ["N", "2a", 0, 0.1899, 0.3849]], "relaxed_in": "r²SCAN", "starting_structure": "a calculated one from the Open Quantum Materials Database"}, "values": {"electron_mass_mₑ": 0.28, "electron_masses_by_direction_mₑ": {"along c": 0.25, "along b": 0.28, "along a": 0.33}, "electron_density_of_states_mass_mₑ": 0.28, "effective_density_of_conduction_states_at_300_K_per_cm3": 3.7e+18, "conduction_bottom_at": "Γ", "distance_to_the_next_conduction_band_eV": 2.72, "hole_mass_mₑ": 1.1, "hole_masses_by_direction_mₑ": {"along b": 0.85, "along c": 1.1, "along a": 1.5}, "hole_density_of_states_mass_mₑ": 1.3, "effective_density_of_valence_states_at_300_K_per_cm3": 3.6e+19, "valence_top_at": "zone-boundary point k = (0.5, 0.5, 0)", "distance_to_the_next_valence_band_eV": 0.28}, "ground_state": {"method": "r²SCAN", "program": "dft", "energy_above_hull_meV_per_atom": 0, "magnetic_order": "none"}, "run_times": {"this_property": ["r²SCAN single point with band energies, 5 runs (8 atoms, 108 k-points): from 7 s (bands at 117 k-points) to 28 s (bands at 320 k-points) on 4 vCPUs, summing to 84 s.", "BoltzTraP2, band interpolation and Boltzmann transport (8 atoms, 3 bands, 608 irreducible k-points): 11 s on 4 vCPUs (AMD EPYC).", "Together these used 6.3 vCPU-minutes."]}}